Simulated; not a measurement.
{"formula": "CaIn2Sb", "space_group": "I-4m2", "property": "Bader charges", "method": {"name": "r²SCAN+rVV10, with Bader's analysis of the density", "program": "our DFT code", "known_error": "In our tests on over 100 crystals, our DFT code's and VASP's mean charges of an element differed by 0.01 e in the median, and by about 0.3 e at most, in perchlorates, where our DFT code's match a calculation with all the electrons."}, "notes": ["Sites are numbered by element in the order of the structure's list, and are given only where an element's atoms differ by 0.05 e or more.", "A Bader charge is not an oxidation state: in a salt it's usually smaller, and in an alloy it also counts how the atoms share the space.", "Our own script averages the atoms' charges, and gives any maximum of the density on a bond between two like atoms of a non-metal or metalloid to those atoms.", "Electrons between the atoms, as in an electride, count as an atom's unless the density has a maximum there.", "The values leave out spin–orbit coupling."], "values": {"mean_charges_e": {"Ca": 1.32, "In": -0.18, "Sb": -0.96}, "charges_of_unlike_sites_e": {"In1": -0.13, "In2": -0.23}, "mean_basin_volumes_Å3": {"Ca": 14.6, "In": 27.9, "Sb": 35.1}}, "structure": {"cell": {"a": 4.656, "c": 9.723}, "sites": [["Ca", "2a", 0, 0, 0], ["In", "2b", 0, 0, 0.5], ["In", "2c", 0, 0.5, 0.25], ["Sb", "2d", 0, 0.5, 0.75]], "relaxed_in": "r²SCAN+rVV10", "starting_structure": "a calculated one from the Alexandria database"}, "ground_state": {"method": "r²SCAN+rVV10", "program": "our DFT code", "energy_above_hull_meV_per_atom": 139, "magnetic_order": "none"}, "run_times": {"this_property": ["Our DFT code, r²SCAN+rVV10 single point with Bader charges (4 atoms, 2,025 k-points): 35 s on 4 vCPUs (Intel Xeon)."]}}